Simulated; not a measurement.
{"formula": "La(CN2)Cl", "space_group": "P2_1/m", "property": "point defect", "of": {"defect": "interstitial H"}, "method": {"name": "HSE06 supercell at one k-point, with the atoms held where r²SCAN left them after a search in PBEsol, and corrected for its size", "program": "VASP 6.6.1, with our DFT code for the band gap and the permittivities, and pydefect 0.10.1 for the correction", "known_error": "Hydrogen's levels were 0.09 eV from measured ones on average in eight semiconductors, though in wide gaps it came out deep where a shallow state is also seen."}, "notes": ["Charges from +1 to −1 were calculated, in a supercell of 60 atoms whose images lie 9.7 Å apart. There, at one mean-value k-point, away from Γ, VASP relaxed eleven defect structures with PBEsol, and then, with r²SCAN, the best at each charge that the defect held. A relaxation stops, often at its first step in the second functional, once it is predicted to gain under 4 meV more in the first or 8 meV in the second, and that gain is counted. One that runs out of steps may have up to 50 meV left. The size correction (after Kumagai and Oba) uses a static permittivity of 11.7 to 17.7 by axis.", "Only its likeliest places were calculated, so a lower one may have been missed. Only the nearest neighbours are listed, so longer bonds may be left out.", "The remaining notes are on the crystal's structure and ground state.", "The gap in r²SCAN is typically 20 to 30% too narrow, by our tests."], "caution": "Some of these results are doubtful; see the notes after them.", "values": {"host_band_gap_eV": 4.66, "stable_charges": [1, -1], "transition_levels": [{"charges": "+1/-1", "above_valence_band_eV": 3.07, "below_conduction_band_eV": 1.59}]}, "structure": {"cell": {"a": 5.338, "b": 4.035, "c": 7.589, "beta": 100.43}, "sites": [["La", "2e", 0.1781, 0.25, 0.236], ["C", "2e", 0.3466, 0.25, 0.8588], ["N", "2e", 0.1225, 0.25, 0.881], ["N", "2e", 0.5676, 0.25, 0.841], ["Cl", "2e", 0.7445, 0.25, 0.4567]], "relaxed_in": "r²SCAN", "starting_structure": "a measured one from the Crystallography Open Database"}, "ground_state": {"method": "r²SCAN", "program": "our DFT code", "energy_above_hull_meV_per_atom": 0, "magnetic_order": "none"}, "notes_on_the_results": {"notes": ["VASP then ran HSE06 on three of the defect's structures and on the perfect cell, with the atoms held. Those are the states that were stable in r²SCAN or might become so, and the hybrid hasn't tested any other charge. The valence-band top is the perfect cell's highest level, moved by r²SCAN's step from its k-point to the true top, and the gap of 4.7 eV is HSE06's by our DFT code.", "As the Fermi level rises through the gap, the defect's charge goes from +1 to −1. (+1/−1) lies 3.07 eV above the valence-band top and 1.59 eV below the conduction-band bottom. It takes more than one electron at once (negative U), and there the charge 0 lies 0.31 eV higher.", "Counting from the valence-band top, the study from r²SCAN's energies, in the same gap, has (+1/−1) at 2.98 eV.", "At a charge of +1, it has 1 N at 1.04 Å. At a charge of −1, it has 2 C at 2.15 Å, 2 La at 2.33 Å, 1 Cl at 2.46 Å and 5 N at 2.51 to 2.59 Å.", "Much of the conduction-band bottom lies on La, whose 4f levels r²SCAN misplaces, so the defect's levels are less sure than usual.", "HSE06 often makes so wide a gap too narrow, by a few tenths of an eV or, in the widest, by over 2 eV, so levels may lie further from one edge or both than is given, and one just inside the true gap may be missed."]}, "run_times": {"this_property": ["Our DFT code, r²SCAN single point (10 atoms, 60 k-points): 7 s on 4 vCPUs (Intel Xeon 6975P-C).", "Our DFT code, HSE06 single point with band energies (10 atoms, 36 k-points, bands at 3 k-points): 48 s on 16 vCPUs (Intel Xeon).", "Our DFT code, r²SCAN single point with band energies (10 atoms, 120 k-points, bands at 4 k-points): 4 s on 4 vCPUs (AMD EPYC).", "Our DFT code, r²SCAN DFPT Γ-point phonons, permittivity and Born charges with their ground state (10 atoms, 60 k-points, further k-points of its own for the field's response): 21 s on 16 vCPUs (AMD EPYC).", "pydefect, finite-size charge corrections, 13 runs: 2 to 3 s each on 4 vCPUs, summing to 28 s.", "Its runs, timed or not, include those on the perfect crystal, and the semilocal search for the defect's structures."]}}